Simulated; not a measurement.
{"formula": "C12H17N3O2S", "space_group": "P-1", "property": "electric field gradients and quadrupole couplings", "method": {"name": "r²SCAN+rVV10", "program": "dft", "known_error": "In our tests on 74 crystals, 83 quadrupole couplings of various elements lay typically 10% from the measured ones, and within 25% four times in five, though small ones can be far off."}, "notes": ["The gradients are for atoms at rest. Vzz is the tensor's principal value of largest size. A coupling is the size of eQVzz/h, for the isotope's tabulated quadrupole moment Q (Stone, IAEA, INDC(NDS)-0833, 2021). A site's number counts its element's sites in the structure's order.", "Our tests had no ²H, and no ¹⁴N in a molecule. Where water or a CH₃, NH₃ or NH₄ group turns, a measured coupling is an average, and can be far smaller.", "The remaining notes are on the crystal's structure and ground state.", "In a crystal of molecules, the gap in r²SCAN+rVV10 was typically 35 to 45% narrower than by G₀W₀ in our tests."], "caution": "Some of these results are doubtful; see the notes after them.", "values": {"sites": {"C1": {"Vzz_1e21_V_per_m2": 3.43, "asymmetry": 0.37}, "C2": {"Vzz_1e21_V_per_m2": 0.63, "asymmetry": 0.37}, "C3": {"Vzz_1e21_V_per_m2": 1.05, "asymmetry": 0.74}, "C4": {"Vzz_1e21_V_per_m2": 2.29, "asymmetry": 0.86}, "C5": {"Vzz_1e21_V_per_m2": 0.85, "asymmetry": 0.84}, "C6": {"Vzz_1e21_V_per_m2": 4.09, "asymmetry": 0.56}, "C7": {"Vzz_1e21_V_per_m2": 3.19, "asymmetry": 0.22}, "C8": {"Vzz_1e21_V_per_m2": 4.0, "asymmetry": 0.14}, "C9": {"Vzz_1e21_V_per_m2": 1.35, "asymmetry": 0.41}, "C10": {"Vzz_1e21_V_per_m2": 2.92, "asymmetry": 0.86}, "C11": {"Vzz_1e21_V_per_m2": 0.31, "asymmetry": 0.45}, "C12": {"Vzz_1e21_V_per_m2": -3.46, "asymmetry": 0.03}, "H1": {"Vzz_1e21_V_per_m2": 2.72, "asymmetry": 0.01, "isotope": "2H", "quadrupole_coupling_size_MHz": 0.188, "highest_NQR_line_MHz": 0.142}, "H2": {"Vzz_1e21_V_per_m2": 2.62, "asymmetry": 0.07, "isotope": "2H", "quadrupole_coupling_size_MHz": 0.181, "highest_NQR_line_MHz": 0.139}, "H3": {"Vzz_1e21_V_per_m2": 2.82, "asymmetry": 0.03, "isotope": "2H", "quadrupole_coupling_size_MHz": 0.195, "highest_NQR_line_MHz": 0.148}, "H4": {"Vzz_1e21_V_per_m2": 2.7, "asymmetry": 0.02, "isotope": "2H", "quadrupole_coupling_size_MHz": 0.187, "highest_NQR_line_MHz": 0.141}, "H5": {"Vzz_1e21_V_per_m2": 2.73, "asymmetry": 0.03, "isotope": "2H", "quadrupole_coupling_size_MHz": 0.188, "highest_NQR_line_MHz": 0.143}, "H6": {"Vzz_1e21_V_per_m2": 2.58, "asymmetry": 0.07, "isotope": "2H", "quadrupole_coupling_size_MHz": 0.179, "highest_NQR_line_MHz": 0.137}, "H7": {"Vzz_1e21_V_per_m2": 2.77, "asymmetry": 0.04, "isotope": "2H", "quadrupole_coupling_size_MHz": 0.192, "highest_NQR_line_MHz": 0.146}, "H8": {"Vzz_1e21_V_per_m2": 2.66, "asymmetry": 0.05, "isotope": "2H", "quadrupole_coupling_size_MHz": 0.184, "highest_NQR_line_MHz": 0.14}, "H9": {"Vzz_1e21_V_per_m2": 2.65, "asymmetry": 0.09, "isotope": "2H", "quadrupole_coupling_size_MHz": 0.183, "highest_NQR_line_MHz": 0.141}, "H10": {"Vzz_1e21_V_per_m2": 2.67, "asymmetry": 0.06, "isotope": "2H", "quadrupole_coupling_size_MHz": 0.185, "highest_NQR_line_MHz": 0.141}, "H11": {"Vzz_1e21_V_per_m2": 2.81, "asymmetry": 0.06, "isotope": "2H", "quadrupole_coupling_size_MHz": 0.194, "highest_NQR_line_MHz": 0.148}, "H12": {"Vzz_1e21_V_per_m2": 2.15, "asymmetry": 0.25, "isotope": "2H", "quadrupole_coupling_size_MHz": 0.149, "highest_NQR_line_MHz": 0.121}, "H13": {"Vzz_1e21_V_per_m2": 2.66, "asymmetry": 0.08, "isotope": "2H", "quadrupole_coupling_size_MHz": 0.184, "highest_NQR_line_MHz": 0.141}, "H14": {"Vzz_1e21_V_per_m2": 2.76, "asymmetry": 0.08, "isotope": "2H", "quadrupole_coupling_size_MHz": 0.191, "highest_NQR_line_MHz": 0.147}, "H15": {"Vzz_1e21_V_per_m2": 2.8, "asymmetry": 0.02, "isotope": "2H", "quadrupole_coupling_size_MHz": 0.193, "highest_NQR_line_MHz": 0.146}, "H16": {"Vzz_1e21_V_per_m2": 2.84, "asymmetry": 0.04, "isotope": "2H", "quadrupole_coupling_size_MHz": 0.196, "highest_NQR_line_MHz": 0.149}, "H17": {"Vzz_1e21_V_per_m2": 2.8, "asymmetry": 0.02, "isotope": "2H", "quadrupole_coupling_size_MHz": 0.194, "highest_NQR_line_MHz": 0.146}, "O1": {"Vzz_1e21_V_per_m2": -19.0, "asymmetry": 0.87, "isotope": "17O", "quadrupole_coupling_size_MHz": 11.7, "highest_NQR_line_MHz": 3.17}, "O2": {"Vzz_1e21_V_per_m2": -13.0, "asymmetry": 0.61, "isotope": "17O", "quadrupole_coupling_size_MHz": 8.06, "highest_NQR_line_MHz": 2.27}, "N1": {"Vzz_1e21_V_per_m2": -8.1, "asymmetry": 0.31, "Vzz_axis": "at 59° to its shortest bond (to C)", "isotope": "14N", "quadrupole_coupling_size_MHz": 4.01, "highest_NQR_line_MHz": 3.32}, "N2": {"Vzz_1e21_V_per_m2": -4.59, "asymmetry": 0.78, "Vzz_axis": "at 88° to the line to its nearest atom, an H", "isotope": "14N", "quadrupole_coupling_size_MHz": 2.27, "highest_NQR_line_MHz": 2.14}, "N3": {"Vzz_1e21_V_per_m2": -7.92, "asymmetry": 0.23, "Vzz_axis": "towards a neighbouring C", "isotope": "14N", "quadrupole_coupling_size_MHz": 3.92, "highest_NQR_line_MHz": 3.16}, "S": {"Vzz_1e21_V_per_m2": -20.5, "asymmetry": 0.96, "isotope": "33S", "quadrupole_coupling_size_MHz": 34.5, "highest_NQR_line_MHz": 19.7}}}, "structure": {"cell": {"a": 4.838, "b": 10.274, "c": 12.988, "alpha": 85.46, "beta": 83.89, "gamma": 83.35}, "sites": [["C", "2i", 0.0506, 0.4795, 0.3168], ["C", "2i", 0.0266, 0.6659, 0.0521], ["C", "2i", 0.0426, 0.8454, 0.9094], ["C", "2i", 0.0882, 0.8281, 0.6305], ["C", "2i", 0.1035, 0.6969, 0.9367], ["C", "2i", 0.118, 0.8793, 0.7969], ["C", "2i", 0.2199, 0.3792, 0.383], ["C", "2i", 0.3017, 0.3457, 0.6804], ["C", "2i", 0.3081, 0.969, 0.7624], ["C", "2i", 0.399, 0.9868, 0.6537], ["C", "2i", 0.408, 0.6478, 0.9066], ["C", "2i", 0.4295, 0.0413, 0.8303], ["H", "2i", -0.0281, 0.6477, 0.8921], ["H", "2i", 0.0404, 0.5679, 0.7424], ["H", "2i", 0.0618, 0.5602, 0.0714], ["H", "2i", 0.1807, 0.1253, 0.0717], ["H", "2i", 0.1558, 0.715, 0.0977], ["H", "2i", 0.194, 0.5468, 0.2763], ["H", "2i", 0.1917, 0.3007, 0.9244], ["H", "2i", 0.1564, 0.8998, 0.9569], ["H", "2i", 0.1604, 0.2714, 0.7081], ["H", "2i", 0.3165, 0.4266, 0.4401], ["H", "2i", 0.3827, 0.3245, 0.3341], ["H", "2i", 0.335, 0.9222, 0.5117], ["H", "2i", 0.378, 0.3819, 0.7484], ["H", "2i", 0.4772, 0.3009, 0.6311], ["H", "2i", 0.4432, 0.541, 0.9189], ["H", "2i", 0.4758, 0.6746, 0.8255], ["H", "2i", 0.4584, 0.3096, 0.0455], ["O", "2i", 0.163, 0.4499, 0.6207], ["O", "2i", 0.421, 0.9421, 0.3844], ["N", "2i", 0.0054, 0.8111, 0.7298], ["N", "2i", 0.2736, 0.913, 0.5916], ["N", "2i", 0.4684, 0.8979, 0.1156], ["S", "2i", -0.0194, 0.7369, 0.5375]], "relaxed_in": "r²SCAN+rVV10", "starting_structure": "a measured one from the Crystallography Open Database"}, "ground_state": {"method": "r²SCAN+rVV10", "program": "dft", "energy_above_hull_meV_per_atom": 190, "magnetic_order": "none"}, "notes_on_the_results": {"notes": ["By Löwdin's projections, N1's p orbital along the axis of Vzz holds 1.59 electrons, and the two across it 1.19 each on average; N2's p orbital along the axis of Vzz holds 1.50 electrons, and the two across it 1.26 each on average; N3's p orbital along the axis of Vzz holds 1.49 electrons, and the two across it 1.11 each on average. These counts move charge from anions to cations, so they compare only between sites with like neighbours, and to about 0.03 electron. In our tests such counts followed large changes of a gradient, but not always those of about 10%.", "Where the asymmetry is near 1, Vzz's sign and axis say little.", "The remaining notes are on the crystal's structure and ground state.", "Its volume ends 9% smaller than in the measured structure from which it began. The calculation leaves out thermal and zero-point expansion."]}, "run_times": {"this_property": ["r²SCAN+rVV10 single point with electric field gradients (70 atoms, 64 k-points): 42 s on 16 vCPUs (Intel Xeon).", "r²SCAN+rVV10 single point (70 atoms, 64 k-points): 68 s on 16 vCPUs (Intel Xeon).", "Together these used 29 vCPU-minutes."]}}